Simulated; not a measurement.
{"formula": "BaZnPF", "space_group": "P4/nmm", "property": "surface energy and band edges", "of": {"face": "(1 0 0)", "termination": "BaZnPF, with BaZnPF at 2.07 Å beneath it as cut"}, "method": {"name": "r²SCAN on a slab, with HSE06 for the band edges that are marked so", "program": "dft", "known_error": "In our tests on ten faces, ionisation energies were on average 0.4 eV off in HSE06 and 0.8 in r²SCAN, and up to 1.1 and 1.7 too low (MgO), and seven faces' affinities 0.3 and 0.4 eV off on average, and up to 0.9 and 1.2; the surface energy is untested."}, "notes": ["The cut breaks 10.2 Ba–P (3.41 Å), 5.1 Ba–F (2.62 Å), 5.1 Zn–P (2.50 Å) and 5.1 Zn–Zn (2.93 Å) bonds per nm², for the two new faces together.", "The Zn–Zn pairs were taken for bonds by their distances alone. Here those atoms are at most weakly bonded to each other, so those pairs are better read as contacts.", "The slab is bare and stoichiometric. A learned potential (PET-OMat) chose its cut and starting positions, from which r²SCAN relaxed it, with its middle held. A reconstruction may have been missed."], "values": {"surface_energy_J_per_m2": 0.68, "ionisation_energy_eV": 3.59, "electron_affinity_eV": 2.87, "ionisation_energy_hse06_eV": 3.83, "electron_affinity_hse06_eV": 2.6, "gap_at_face_eV": 0.72, "tensile_surface_stress_averaged_over_directions_N_per_m": 0.1, "outer_atoms_move_out_from_slab_middle_A": {"Ba": -0.05, "Zn": -0.38, "P": -0.03, "F": 0.21}}, "structure": {"origin_choice": 2, "cell": {"a": 4.141, "c": 9.497}, "sites": [["Ba", "2c", 0.25, 0.25, 0.3312], ["Zn", "2a", 0.75, 0.25, 0], ["P", "2c", 0.25, 0.25, 0.8531], ["F", "2b", 0.75, 0.25, 0.5]], "relaxed_in": "r²SCAN", "starting_structure": "a measured one from the Crystallography Open Database", "slab": {"atoms": 40, "thickness_A": 20.7, "surface_cell": {"a": 4.14, "b": 9.5, "gamma": 90.0}}}, "ground_state": {"method": "r²SCAN", "program": "dft", "energy_above_hull_meV_per_atom": 0, "magnetic_order": "none"}, "notes_on_the_results": {"notes": ["The remaining notes are on the crystal's structure and ground state.", "At its size, the gap in r²SCAN is typically 20 to 40% too narrow, by our tests, and can be under half the real one."]}, "run_times": {"this_property": ["The learned potential PET-OMat, first guess at the structure, which DFT may not use (8 atoms): 11 s on 4 vCPUs (AMD EPYC).", "The learned potential PET-OMat, screening and relaxations of candidate slabs, 3 runs (at most 128 atoms): from 23 s (1 face) to 3.8 min (12 faces) on 16 vCPUs (AMD EPYC), summing to 5.0 min.", "r²SCAN relaxation in a fixed cell, 8 runs (cell with vacuum): from 18 s (24 atoms, 18 k-points, 5 steps) to 50 s (48 atoms, 12 k-points, 4 steps) on 16 vCPUs (AMD EPYC), summing to 4.0 min.", "r²SCAN single point, 8 runs (21 k-points, cell with vacuum): from 12 s (24 atoms) to 24 s (48 atoms) on 16 vCPUs (AMD EPYC), summing to 2.4 min.", "r²SCAN single point, 7 runs: from 14 s (8 atoms, 189 k-points) to 49 s (32 atoms, 8 k-points, cell with vacuum) on 4 vCPUs (AMD EPYC), summing to 3.4 min.", "r²SCAN single point with band energies, 4 runs (21 k-points, bands at 21 k-points, cell with vacuum): from 37 s to 48 s (both of those: 40 atoms) on 16 vCPUs (AMD EPYC), summing to 2.9 min.", "r²SCAN single point with band energies (8 atoms, 147 k-points, bands at 1 k-point): 9 s on 4 vCPUs (AMD EPYC).", "HSE06 single point (8 atoms, 147 k-points): 18 s on 16 vCPUs (AMD EPYC).", "HSE06 single point, 4 runs (8 k-points, cell with vacuum): from 7.2 min (24 atoms) to 31 min (32 atoms) on 16 vCPUs (AMD EPYC), summing to 63 min.", "Together these used 21 vCPU-hours.", "These runs were for 4 cuts of its faces together."]}}